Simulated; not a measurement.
{"formula": "Na2TlGdI6", "space_group": "C2", "property": "effective masses", "method": {"name": "r²SCAN+rVV10 without spin–orbit coupling or phonons, as the bare bands' conductivity masses, averaged over each edge's carriers at 300 K", "program": "The DFT code and BoltzTraP2 26.3.1"}, "notes": ["A carrier's mass is the harmonic mean over directions.", "The distance to the next band is the least at one k-point, among the states within 0.1 eV of the edge.", "A density-of-states mass is that of one band with both spins which would hold as many carriers.", "Spin–orbit coupling on its heavy atoms can change the masses markedly.", "The moments are held in their order, which a real crystal may have lost at 300 K. Another order, even of nearly the same energy, can halve or double a heavy mass.", "Values are capped at 50 mₑ. A heavier mass is only rough, and the interpolation's noise can make it far too light.", "Coordinates of k are in the reciprocal axes of the conventional cell.", "The remaining notes are on the crystal's structure and ground state.", "Without spin–orbit coupling, the gap in r²SCAN+rVV10 of a halide of Tl or Pb is typically about 10% too narrow.", "With spin–orbit coupling a gap in r²SCAN+rVV10 is usually too narrow, so it needn't be nearer the real one than the gap without.", "r²SCAN+rVV10 can choose the wrong magnetic order, or give one to a crystal that really has none."], "caution": "Some of these results are doubtful; see the notes after them.", "structure": {"cell": {"a": 7.771, "b": 13.581, "c": 8.348, "beta": 109.13}, "sites": [["Na", "2a", 0, 0, 0], ["Na", "2a", 0, 0.3379, 0], ["Tl", "2b", 0, 0.8397, 0.5], ["Gd", "2a", 0, 0.6711, 0], ["I", "4c", 0.2447, 0.829, 0.2256], ["I", "4c", 0.2373, 0.5122, 0.2253], ["I", "4c", 0.2444, 0.6672, 0.776]], "relaxed_in": "r²SCAN+rVV10", "starting_structure": "a calculated one, made by putting other elements into a structure from the Materials Project or the Crystallography Open Database and relaxing it with the learned potential PET-OMat"}, "values": {"electron_mass_mₑ": "over 50", "electron_masses_by_direction_mₑ": {"along b": "over 50", "at 5° from the normal to the bc plane": "over 50", "at 5° from c": "over 50"}, "electron_density_of_states_mass_mₑ": 28, "effective_density_of_conduction_states_at_300_K_per_cm3": 3.7e+21, "conduction_bottom_at": "zone-boundary point k = (0.5, 0.5, −0.5)", "distance_to_the_next_conduction_band_of_its_spin_eV": 0.03, "distance_to_the_conduction_bottom_of_the_other_spin_eV": 0.82, "hole_mass_mₑ": 1.4, "hole_masses_by_direction_mₑ": {"at 15° from the normal to the ab plane": 1.0, "along b": 1.4, "at 15° from a": 2.6}, "hole_density_of_states_mass_mₑ": 1.5, "effective_density_of_valence_states_at_300_K_per_cm3": 4.7e+19, "valence_top_at": "near k = (0.22, 0, 0.27)", "distance_to_the_next_valence_band_of_its_spin_eV": 0.23, "distance_to_the_valence_top_of_the_other_spin_eV": 0.03}, "ground_state": {"method": "r²SCAN+rVV10", "program": "dft", "energy_above_hull_meV_per_atom": 19, "magnetic_order": "ferromagnetic", "kind_of_order_is_decided_in_this_method": false}, "notes_on_the_results": {"notes": ["Electrons, whose edge lies at the zone-boundary point k = (0.5, 0.5, −0.5): 1500 mₑ along b, 1800 at 5° from the normal to the bc plane and 3700 at 5° from c, with a harmonic mean of 2000. Their density-of-states mass, that of one band with both spins which would hold as many carriers as all their valleys do, is 27.7 mₑ. At the edge's own wavevector, the next band of its spin lies 0.05 eV higher. Among the states within 0.1 eV of the edge, that vertical distance falls to about 0.03 eV. The other spin's edge lies about 0.82 eV higher.", "HSE06 puts the conduction bottom at zone-boundary point k = (0, 1, 0), so the electrons' masses may differ from these.", "The conduction bottom is probably gadolinium's empty 4f level, as it chiefly was in 161 of the 162 similar crystals with such heavy electrons whose edges we analysed. The electrons' masses then depend strongly on where that level falls, and in one repeat a second code's was nearly three times as heavy.", "The remaining notes are on the crystal's structure and ground state.", "The magnetic order is undecided, since the lowest states are too close to rank with confidence. The spins lie 7.8 Å or more apart and hardly couple, so they would be paramagnetic at all but the lowest temperatures."], "on_the_method": {"known_error": "We have no test on magnets or on bands as narrow as its electrons', whose masses depend strongly on the functional, and whose real carriers often hop as small polarons."}}, "run_times": {"this_property": ["r²SCAN+rVV10 single point with band energies, 6 runs (10 atoms, 100 k-points, spin-polarised): from 21 s (bands at 2 k-points) to 1.7 min (bands at 320 k-points) on 16 vCPUs (Intel Xeon), summing to 5.3 min.", "BoltzTraP2, band interpolation and Boltzmann transport (10 atoms, 13 bands, 449 irreducible k-points): 4 s on 4 vCPUs (AMD EPYC).", "Together these used 85 vCPU-minutes."]}}